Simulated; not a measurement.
{"film": "amorphous In–Ga–Zn oxide (In:Ga:Zn = 5:1:6)", "defect": "two H in an oxygen vacancy", "series": "Pairs of H in oxygen vacancies in amorphous In–Ga–Zn oxide (In:Ga:Zn = 5:1:6), from site to site", "method": "Plane-wave PAW DFT in our DFT code, at the one k-point (¼, ¼, ¼) and at the film's own fixed lattice. r²SCAN found the structures, with the middle of a smooth cutoff at 330 eV in the searches and then at 540 eV. HSE06, DD-PBE0 and HISS are single points at those structures, at 510 eV. DD-PBE0 has 1/ε∞ = 0.256 of exact exchange, by the film's calculated ε∞, and HISS is a double range-separated hybrid. An even number of electrons was relaxed without spin, and then tested for a lower magnetic state in r²SCAN, but in the hybrids only at saddles with a narrow gap. \"HSE06, relaxed\" is no single point, but has each structure converged again in HSE06. At each charge DFT relaxed starting structures about the site, and for a full shell that stayed there a learned potential proposed more. The lowest form at the site was taken, which needn't be the lowest in the cell. Where hops were searched, it then settled, step by step, into any lower minimum that it reaches with its electrons kept, either over less than 0.2 eV or, if that minimum is no hop away, by a way no higher than its lowest hop. Values are for the settled form unless they say otherwise. At charge 0 only forms with both H on metals were searched, and others may lie lower. At +2, which was searched less widely, the pair is H₂, or one H on metal with a hydroxyl near it. A formation energy has the Fermi level at the conduction edge, counts O from ½O₂ and H from ½H₂ at rest, and has Kumagai and Oba's correction for a charge's images. A level (q/q′) is the Fermi level at which those charges tie. Levels are counted from the same method's conduction edge in the perfect cell, with its atoms at rest, so a negative one is in the gap and a positive one in the band. That edge is at Γ, from a 2×2×2 mesh. Electrons that spread over more than a quarter of the atoms are the band's, and give no value. Atoms' shares and charges, lengths and harmonic wavenumbers are r²SCAN's. A free energy adds the ideal gas and three modes for each atom that comes or goes, and no other change in the film's vibrations or edges. To see whether the glass itself had relaxed, each full shell's form was undone, with any missing O put back in the best of up to 25 holes. A form one hop away wasn't, and may include such a gain. It's the end of one of the lowest few hops, and others may end lower. In, Ga and Zn count as bonded to O within 2.65, 2.35 and 2.5 Å, and to H within 2.45, 2.2 and 2.25. A bond to O is broken or made if it passes that by 0.15 Å on both sides. Coordinates are in Å from the O, the vacant site, the H or the middle of two H.", "film's_making": "The film is modelled by 7 cubic, periodic and stoichiometric cells of 162 atoms, with no surface and no hydrogen of their own. A learned potential cooled each from a melt, at 10 K/ps from 1,900 to 700 K, at no pressure. 1 more of this film's cells was dropped for beginning to crystallise. r²SCAN relaxed the cells to zero pressure, though a cube keeps a shear stress of about 1 GPa, and aged them: it put a vacancy (neutral, and +2) or a proton at each O, or a hydride beside each metal atom, relaxed, undid that and relaxed again, and kept any form that was over 0.04 eV lower with no O–O or metal–metal bond. A wider search can still find lower ones. A sputtered or ALD film isn't made so, and its structure may differ.", "known_errors": "At 34 sites r²SCAN's search was repeated with twice the effort and another seed. Of their 60 forms, 49 kept their energy within 0.05 eV. Seven came out lower, by up to 0.4 eV (about 30% of r²SCAN's gap), and four higher, by up to 0.75. Forms in five compositions were relaxed again in cells eight times as large, in r²SCAN at the lower cutoff and with no new search. Some bare vacancies then gave their electrons to the band, and fell by 0.4 to 1.5 eV (30% of r²SCAN's gap or more), so the small cell can hold forms that a film wouldn't. They were all three neutral ones whose filled level lay within 0.3 eV of the conduction edge, three of 13 from there to 0.7, and seven of nine at +1 within 0.6, but none of 13 deeper forms. With electrons kept at the defect, 39 levels moved by 0.05 eV (root mean square; 4% of that gap), and 81 formation energies by 0.06, but 20 others, in which more than five atoms move over 0.5 Å, by 0.18 (15%). At the same structures, 16 r²SCAN levels differed in VASP by 0.04 eV, and 40 formation energies by 0.07 (root mean squares; 3 and 5% of the gap). From each method's conduction edge, 29 levels lay on average 0.57 eV higher in r²SCAN than in the RPA with G₀W₀'s edge, and 0.40 higher in HSE06 (19 and 14% of G₀W₀'s gap). DD-PBE0's and HISS's differed from the RPA's by 2 and 5% of it (root mean squares), though their gaps are 17% wider.", "lab_check": "We found no measured thermodynamic level or formation energy of this defect in an amorphous film, so those and their trends with composition are unchecked. HSE06's gap of amorphous InGaZnO₄ is 21% under measured ones, and DD-PBE0's and HISS's are 8 to 9% over.", "cell": {"atoms": "In30 Ga6 Zn36 O90", "side_Å": 12.76, "film's_density_g/cm³": 6.14}, "site": "cell 2, site 145 (In3), an O that was chosen at random, apart from its cell's others", "that_O_in_the_perfect_film": {"its_metals_(and_how_many_O_each_has)": "In at 2.14 Å (6 O), In at 2.20 Å (5 O), In at 2.21 Å (6 O)", "Bader_charge_e": -1.31, "electron's_potential_energy_over_the_mean_at_O_eV": 0.41, "atoms_within_3.5_Å_xyz": "O 0.00 0.00 0.00; In 0.00 0.69 2.03; In -0.48 1.91 -0.98; In -1.66 -1.03 -1.03; In 1.78 -0.64 -1.88; O -0.09 -1.48 -2.33; O -0.36 2.61 1.01; O -2.05 0.93 -1.90; O 1.28 1.53 -2.25; O -1.44 -2.69 0.38; O 2.07 1.24 1.93; O -0.03 -1.38 2.86; In 0.40 -2.95 1.34; Zn 3.19 -0.21 1.25; O -3.39 -0.67 0.21; O -2.10 0.65 2.71"}, "cell's_gap_eV": {"r²SCAN": 1.1, "HSE06": 2.17, "DD-PBE0": 2.92, "HISS": 3.07, "HSE06, relaxed": 2.24}, "calculated_static_permittivity_in_the_correction": 13.6, "charges": [{"charge": "+2", "starting_structures": "31, of which 2 went to another place or bonding", "hydrogen_is": "one H on metal and a hydroxyl", "hydrogen": [{"nearest_O_Å": 2.669, "its_metals": "In at 1.87 Å (5 O), In at 2.09 Å (5 O)", "other_H_Å": 3.981, "Bader_charge_e": -0.49}, {"nearest_O_Å": 1.006, "next_O_Å": 1.63, "between_those_O_Å": 2.62, "nearest_O's_metals": "In at 2.13 Å (5 O), In at 2.21 Å (5 O), In at 2.47 Å (6 O)", "other_H_Å": 3.981, "Bader_charge_e": 0.62}], "from_the_chosen_site_Å": 2.37, "film's_change": {"furthest_move": "Zn by 0.69 Å", "move_over_0.5_Å": "1 Zn and 2 O", "bonds_broken": "2 Zn–O", "bonds_made": "1 In–O and 2 Zn–O"}, "atoms_within_3.5_Å_xyz": "O -0.03 0.40 -1.16; In 0.37 -1.65 -0.24; H 1.65 -0.53 0.98; H -1.65 0.53 -0.98; O -1.32 -1.26 0.99; In 1.49 1.61 -0.44; Zn -1.48 0.26 2.18; O -2.65 0.50 -1.09; O -1.70 2.00 1.41; Ga -0.07 0.87 -2.99; O 2.09 -1.91 -1.32; O 1.77 2.07 1.55; O -1.36 -2.53 -1.41; In -2.98 -1.49 -0.41; In 2.05 0.14 2.68; O 0.02 0.09 3.46", "H's_wavenumbers_cm⁻¹": [2929, 1462, 1209, 1044, 694, 594], "formation_energy_eV": {"r²SCAN": 1.59, "HSE06": 1.66, "DD-PBE0": 2.31, "HISS": 2.46, "HSE06, relaxed": 1.76}, "of_which_the_images'_correction_in_r²SCAN_eV": 0.4, "to_add_for_a_free_energy_eV": {"for its O, against 0.2 bar of O₂": {"100 °C": -0.37}, "for its H, against 0.05 bar of H₂": {"100 °C": 0.72}, "note": "Those two gases can't be in equilibrium together. In H₂, water sets a far lower potential for O, which wasn't calculated."}}, {"charge": "+1", "starting_structures": "2, of which 1 trapped their charge elsewhere in the film and 1 gave electrons to the conduction band", "no_form": "r²SCAN found none here, and the hybrids weren't tried."}, {"charge": "0", "starting_structures": "38", "hydrogen_is": "two H on metals", "hydrogen": [{"nearest_O_Å": 2.579, "its_metals": "In at 2.01 Å (5 O), In at 2.02 Å (5 O)", "other_H_Å": 2.472, "Bader_charge_e": -0.49}, {"nearest_O_Å": 2.611, "its_metals": "In at 1.87 Å (5 O), In at 2.08 Å (5 O), In at 2.36 Å (5 O)", "other_H_Å": 2.472, "Bader_charge_e": -0.5}], "from_the_chosen_site_Å": 0.62, "film's_change": {"furthest_move": "O by 0.78 Å", "move_over_0.5_Å": "2 O", "bonds_broken": "3 Zn–O", "bonds_made": "1 In–O and 2 Zn–O"}, "atoms_within_3.5_Å_xyz": "H 1.01 -0.72 -0.02; H -1.01 0.72 0.02; In -0.36 1.23 1.70; In -2.08 -0.53 -1.26; In 1.63 -0.21 -1.87; In 0.32 -2.28 1.06; O -0.36 -0.73 -2.43; O -1.65 -2.07 0.20; O -0.17 -0.79 2.66; O 1.68 1.67 1.57; O 0.91 2.00 -2.12; In -1.00 2.67 -1.30; Zn 2.94 0.23 1.10; O -0.62 3.22 0.65", "H's_wavenumbers_cm⁻¹": [1466, 1164, 867, 758, 715, 617], "formation_energy_eV": {"r²SCAN": 3.49, "HSE06": 3.35, "DD-PBE0": 3.35, "HISS": 3.56, "HSE06, relaxed": 3.36}, "a_lower_form_one_hop_away": {"hop": "H moves among the metals", "barrier_in_r²SCAN_eV": 1.11, "formation_energy_eV": {"r²SCAN": 3.38, "HSE06": 3.14, "DD-PBE0": 3.14, "HISS": 3.18, "HSE06, relaxed": 3.16}}, "to_add_for_a_free_energy_eV": {"for its O, against 0.2 bar of O₂": {"100 °C": -0.37}, "for its H, against 0.05 bar of H₂": {"100 °C": 0.58}, "note": "Those two gases can't be in equilibrium together. In H₂, water sets a far lower potential for O, which wasn't calculated."}}], "level_(+2/0)_from_the_conduction_edge_eV": {"r²SCAN": 0.95, "HSE06": 0.85, "DD-PBE0": 0.52, "HISS": 0.55, "HSE06, relaxed": 0.8}, "that_level_with_the_lower_forms_one_hop_away_eV": {"r²SCAN": 0.89, "HSE06": 0.74, "DD-PBE0": 0.41, "HISS": 0.36, "HSE06, relaxed": 0.7}, "stable_charge_at_the_conduction_edge,_before_any_hop": {"r²SCAN": "+2", "HSE06": "+2", "DD-PBE0": "+2", "HISS": "+2", "HSE06, relaxed": "+2"}, "those_methods_agree_on_it": true, "formation_energy_of_this_site's_vacancy_with_no_H,_before_any_settling_elsewhere,_by_charge_eV": {"+2": {"r²SCAN": 2.26, "HSE06": 2.27, "DD-PBE0": 2.93, "HISS": 2.99, "HSE06, relaxed": 2.35}, "0": {"r²SCAN": 3.01, "HSE06": 2.62, "DD-PBE0": 2.64, "HISS": 2.78, "HSE06, relaxed": 2.61}}, "energy_of_filling_it_from_H₂,_for_each_H,_with_electrons_at_the_conduction_edge_eV": {"from charge 0 to 0": {"r²SCAN": 0.24, "HSE06": 0.37, "DD-PBE0": 0.36, "HISS": 0.39, "HSE06, relaxed": 0.37}, "from charge +2 to 0": {"r²SCAN": 0.62, "HSE06": 0.54, "DD-PBE0": 0.21, "HISS": 0.28, "HSE06, relaxed": 0.51}}, "notes": ["At charge 0, the film doesn't go back once the defect is undone, but in r²SCAN stays 0.10 eV over where it began."], "note_on_the_runs": "A run of rough relaxations has up to four, with the time of all and the steps of the longest.", "run_times": ["rough r²SCAN relaxations of a search, in our DFT code, 30 runs (162 to 163 atoms): 50 to 516 s each on 8 vCPUs (AMD EPYC, Intel Xeon).", "relaxations with a learned potential, and not DFT, 2 runs (163 atoms): 6 to 7 s each on one shared H100.", "r²SCAN relaxation and single point, in our DFT code, 5 runs (162 to 163 atoms): 164 to 252 s each on 8 vCPUs (AMD EPYC).", "single points in HSE06, DD-PBE0, HISS, with the search for lower states, in our DFT code, 3 runs (162 to 163 atoms): 37 to 48 s each on one H200.", "HSE06 relaxation and single point, in our DFT code, 3 runs (162 to 163 atoms): 21 to 25 s each on one H200.", "r²SCAN force constants by finite differences, in our DFT code, 3 runs (162 to 163 atoms): 291 to 1,146 s each on 8 vCPUs (AMD EPYC).", "the molecule O₂ in each method, in our DFT code (2 atoms): 66 s on one H200.", "the molecule H₂ in each method, in our DFT code (2 atoms): 73 s on one H200.", "single points in r²SCAN, HSE06, DD-PBE0, HISS, with the search for lower states, in our DFT code (162 atoms): 124 s on one H200.", "single points in HSE06, with the search for lower states, in our DFT code (162 atoms): 35 s on one H200."]}